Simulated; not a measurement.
{"series": "A molecule breaks one of a surface atom's bonds (the etchant: HF; the surface: Si₀.₅Ge₀.₅(100), with OH on each dimer's Si and H on its Ge, on alternate sides of the row; the site: 2; the bond: to *Si (a back bond); the atom's end groups: (OH); the atom's bonds to the solid: 3)", "what_changes": "the proton's relay", "about": "These values are gathered from the members' own records, and the series may have further members that aren't given here. A pair of members is compared in the methods that have both. The methods disagree on it if two put it in opposite orders, each by more than any stated margin, and it's otherwise too close to tell if one is within that margin. Signs are counted likewise. A percentage is null where the mean size is within the margin. Agreement between methods doesn't show that they're right.", "quantities": [{"quantity": "the barrier from the lowest earlier minimum on the surface to the saddle, in eV"}, {"quantity": "the largest rise on the whole way from the reactants to the products, any desorption included, in eV"}, {"quantity": "the saddle's energy from the gas, in eV"}, {"quantity": "the adsorption energy, in eV", "methods_and_checks": ["Plane-wave PAW DFT on slabs in VASP 6.6.1, with no zero-point terms. A learned potential proposed the structures, r²SCAN+rVV10 converged them, and any other method is a single point on those. Where 17 saddles from the same search were set against experiments, mostly for small molecules on silicon and metals, r²SCAN+rVV10's energy from the gas was off by 0.38 eV on average (70% of their mean size), and too low in 16. Against seven measured activation energies of eliminations from silanes, halodisilanes and germanes in the gas, r²SCAN+rVV10 with zero-point terms was off by 0.18 eV on average (8%), and missed our mark on the changes between like reactions (0.28 eV off, or about 100% of their mean size). On those molecules ωB97M-V (7%) and CCSD(T) (5%) met our marks. The highest step of one atom's removal didn't predict the measured activation energies of eight whole etches of Si and SiO₂, and missed our mark. Three of those, all by halogens or their atoms, had a stage for which no path to a stable product was found, and the other five were off by 0.8 eV on average (about 80%). These checks, and any counts of repeated searches, are from calculations in our DFT code, another code. The quickest 26 of 28 steps that were searched afresh in both codes had the same sort of outcome, though in one a search found only a part of the path. Their r²SCAN+rVV10 barriers and other energies differed by a mean 0.018 eV (under 2%), and by at most 0.05 eV but for two reaction energies (0.13 and 0.28 eV), whose searches probably found different products. The other 2 weren't compared. RPBE has no dispersion term, so can put a state that dispersion binds, as it does a large adsorbed molecule, far too high. The methods' agreement is therefore also counted without it. A value “on a cluster” is a hybrid's on the slab, corrected to the named method on a cluster that is cut from it, and so isn't independent of that hybrid's."], "members": [{"member": "HF", "note": "Its own record lists a doubt. On its path the second molecule reacts by itself, and relays no proton, and the first only takes its place afterwards.", "r²SCAN+rVV10": -1.46, "HSE06-D3(BJ)": -1.33, "rev-vdW-DF2": -1.39, "RPBE": -0.7, "ωB97M-V on a cluster": -1.32}, {"member": "H₂O", "note": "Its own record lists a doubt.", "r²SCAN+rVV10": -1.34, "HSE06-D3(BJ)": -1.22, "rev-vdW-DF2": -1.25, "RPBE": -0.61, "ωB97M-V on a cluster": -1.18}, {"member": "none", "note": "Its own record lists a doubt.", "r²SCAN+rVV10": -0.73, "HSE06-D3(BJ)": -0.66, "rev-vdW-DF2": -0.69, "RPBE": -0.35, "ωB97M-V on a cluster": -0.68}], "agreement": {"margin": 0.03, "all methods but RPBE and ωB97M-V on a cluster": {"on_each_member's_sign": {"agree": 3, "disagree": 0}, "on_each_pair's_order": {"agree": 3, "disagree": 0}}, "all methods": {"on_each_member's_sign": {"agree": 3, "disagree": 0}, "on_each_pair's_order": {"agree": 3, "disagree": 0}}, "HSE06-D3(BJ) against r²SCAN+rVV10": {"on_each_member's_sign": {"agree": 3, "disagree": 0}, "on_each_pair's_order": {"agree": 3, "disagree": 0}, "mean_difference": 0.107, "mean_absolute_difference_as_percent_of_the_mean_size": 9.1, "mean_absolute_difference_in_changes_between_members_as_percent_of_their_mean_size": 8.2}, "rev-vdW-DF2 against r²SCAN+rVV10": {"on_each_member's_sign": {"agree": 3, "disagree": 0}, "on_each_pair's_order": {"agree": 3, "disagree": 0}, "mean_difference": 0.0667, "mean_absolute_difference_as_percent_of_the_mean_size": 5.7, "mean_absolute_difference_in_changes_between_members_as_percent_of_their_mean_size": 6.8}, "RPBE against r²SCAN+rVV10": {"on_each_member's_sign": {"agree": 3, "disagree": 0}, "on_each_pair's_order": {"agree": 3, "disagree": 0}, "mean_difference": 0.623, "mean_absolute_difference_as_percent_of_the_mean_size": 53.0, "mean_absolute_difference_in_changes_between_members_as_percent_of_their_mean_size": 52.1}, "ωB97M-V on a cluster against r²SCAN+rVV10": {"on_each_member's_sign": {"agree": 3, "disagree": 0}, "on_each_pair's_order": {"agree": 3, "disagree": 0}, "mean_difference": 0.117, "mean_absolute_difference_as_percent_of_the_mean_size": 9.9, "mean_absolute_difference_in_changes_between_members_as_percent_of_their_mean_size": 15.1}}}, {"quantity": "the reaction energy, in eV", "methods_and_checks": ["Plane-wave PAW DFT on slabs in VASP 6.6.1, with no zero-point terms. A learned potential proposed the structures, r²SCAN+rVV10 converged them, and any other method is a single point on those. Where 17 saddles from the same search were set against experiments, mostly for small molecules on silicon and metals, r²SCAN+rVV10's energy from the gas was off by 0.38 eV on average (70% of their mean size), and too low in 16. Against seven measured activation energies of eliminations from silanes, halodisilanes and germanes in the gas, r²SCAN+rVV10 with zero-point terms was off by 0.18 eV on average (8%), and missed our mark on the changes between like reactions (0.28 eV off, or about 100% of their mean size). On those molecules ωB97M-V (7%) and CCSD(T) (5%) met our marks. The highest step of one atom's removal didn't predict the measured activation energies of eight whole etches of Si and SiO₂, and missed our mark. Three of those, all by halogens or their atoms, had a stage for which no path to a stable product was found, and the other five were off by 0.8 eV on average (about 80%). These checks, and any counts of repeated searches, are from calculations in our DFT code, another code. The quickest 26 of 28 steps that were searched afresh in both codes had the same sort of outcome, though in one a search found only a part of the path. Their r²SCAN+rVV10 barriers and other energies differed by a mean 0.018 eV (under 2%), and by at most 0.05 eV but for two reaction energies (0.13 and 0.28 eV), whose searches probably found different products. The other 2 weren't compared. RPBE has no dispersion term, so can put a state that dispersion binds, as it does a large adsorbed molecule, far too high. The methods' agreement is therefore also counted without it. A value “on a cluster” is a hybrid's on the slab, corrected to the named method on a cluster that is cut from it, and so isn't independent of that hybrid's. A relay comes back unchanged, so it can't change this energy. Any differences here only show which forms of the surface and the product each case's search found."], "members": [{"member": "HF", "note": "Its own record lists a doubt. On its path the second molecule reacts by itself, and relays no proton, and the first only takes its place afterwards. It's to the lowest product found. The path's own is -0.94 eV in r²SCAN+rVV10.", "r²SCAN+rVV10": -1.1, "HSE06-D3(BJ)": -0.86, "rev-vdW-DF2": -0.94, "RPBE": -0.56}, {"member": "H₂O", "note": "Its own record lists a doubt.", "r²SCAN+rVV10": -1.05, "HSE06-D3(BJ)": -0.83, "rev-vdW-DF2": -0.91, "RPBE": -0.51, "ωB97M-V on a cluster": -1.08}, {"member": "none", "note": "Its own record lists a doubt.", "r²SCAN+rVV10": -1.05, "HSE06-D3(BJ)": -0.83, "rev-vdW-DF2": -0.91, "RPBE": -0.51, "ωB97M-V on a cluster": -1.07}], "agreement": {"margin": 0.03, "all methods but RPBE and ωB97M-V on a cluster": {"on_each_member's_sign": {"agree": 3, "disagree": 0}, "on_each_pair's_order": {"agree": 0, "disagree": 0, "too_close_to_tell": 3}}, "all methods": {"on_each_member's_sign": {"agree": 3, "disagree": 0}, "on_each_pair's_order": {"agree": 0, "disagree": 0, "too_close_to_tell": 3}}, "HSE06-D3(BJ) against r²SCAN+rVV10": {"on_each_member's_sign": {"agree": 3, "disagree": 0}, "on_each_pair's_order": {"agree": 0, "disagree": 0, "too_close_to_tell": 3}, "mean_difference": 0.227, "mean_absolute_difference_as_percent_of_the_mean_size": 21.3, "mean_absolute_difference_in_changes_between_members_as_percent_of_their_mean_size": 40.0}, "rev-vdW-DF2 against r²SCAN+rVV10": {"on_each_member's_sign": {"agree": 3, "disagree": 0}, "on_each_pair's_order": {"agree": 0, "disagree": 0, "too_close_to_tell": 3}, "mean_difference": 0.147, "mean_absolute_difference_as_percent_of_the_mean_size": 13.8, "mean_absolute_difference_in_changes_between_members_as_percent_of_their_mean_size": 40.0}, "RPBE against r²SCAN+rVV10": {"on_each_member's_sign": {"agree": 3, "disagree": 0}, "on_each_pair's_order": {"agree": 2, "disagree": 0, "too_close_to_tell": 1}, "mean_difference": 0.54, "mean_absolute_difference_as_percent_of_the_mean_size": 50.6, "mean_absolute_difference_in_changes_between_members_as_percent_of_their_mean_size": 0.0}, "ωB97M-V on a cluster against r²SCAN+rVV10": {"on_each_member's_sign": {"agree": 2, "disagree": 0}, "on_each_pair's_order": {"agree": 0, "disagree": 0, "too_close_to_tell": 1}, "mean_difference": -0.025, "mean_absolute_difference_as_percent_of_the_mean_size": 2.4, "mean_absolute_difference_in_changes_between_members_as_percent_of_their_mean_size": null}}}]}